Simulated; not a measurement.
{"formula": "C5H5NO4S", "space_group": "P2_12_12_1", "property": "refractive index and optical absorption", "method": {"name": "r²SCAN+rVV10 by independent particles, moved to HSE06's gap, without excitons, local fields, phonons or spin–orbit coupling", "program": "dft", "known_error": "In our tests on three crystals of molecules or rare-gas atoms the refractive index was 6 to 9% too high, partly because their relaxed cells are denser than the measured ones."}, "notes": ["Local fields, which are strong in a molecule or a molecular ion, would lower the index most along its bonds, and can halve the birefringence, though they hardly changed a carbonate's.", "The onsets rest on HSE06's gap, which is too narrow in such crystals, and leave out excitons, which lower a real edge and so take back much of that error, or reverse it. In our two tests, that gap lay 0.3 and 0.4 eV above the measured edge of absorption.", "The remaining notes are on the crystal's structure and ground state.", "In a crystal of molecules, the gap in r²SCAN+rVV10 was typically 35 to 45% narrower than by G₀W₀ in our tests."], "values": {"refractive_index_at_long_wavelengths": 1.76, "electronic_permittivity": 3.1, "refractive_index_at_589_nm": 1.8, "refractive_index_at_589_nm_by_polarisation": {"along a": 1.95, "along b": 1.6, "along c": 1.82}, "birefringence_at_long_wavelengths": 0.306, "birefringence_at_589_nm": 0.342, "abbe_number": 29, "onset_of_direct_absorption_at_1_per_μm_eV": 5.19, "onset_above_band_gap_eV": 0.02, "onset_of_direct_absorption_at_10_per_μm_eV": 5.28, "direct_absorption_at_589_nm_per_μm": 0, "efficiency_of_an_ideal_solar_cell_0.5_μm_thick_by_direct_absorption_percent": 0.0}, "structure": {"cell": {"a": 6.674, "b": 8.513, "c": 10.611}, "sites": [["C", "4a", 0.0003, 0.0918, 0.3869], ["C", "4a", 0.047, 0.6506, 0.2338], ["C", "4a", 0.1547, 0.5766, 0.0245], ["C", "4a", 0.1537, 0.3867, 0.5592], ["C", "4a", 0.2416, 0.6889, 0.2618], ["H", "4a", -0.0299, 0.2997, 0.7011], ["H", "4a", 0.0277, 0.3997, 0.4962], ["H", "4a", 0.1235, 0.5339, 0.9306], ["H", "4a", 0.2037, 0.014, 0.5008], ["H", "4a", 0.2127, 0.2636, 0.8522], ["O", "4a", 0.0471, 0.2405, 0.0419], ["O", "4a", 0.1873, 0.056, 0.4121], ["O", "4a", 0.2213, 0.7031, 0.7166], ["O", "4a", 0.2442, 0.0303, 0.1375], ["N", "4a", 0.1139, 0.332, 0.6755], ["S", "4a", 0.146, 0.1844, 0.1546]], "relaxed_in": "r²SCAN+rVV10", "starting_structure": "a measured one from the Crystallography Open Database"}, "ground_state": {"method": "r²SCAN+rVV10", "program": "dft", "energy_above_hull_meV_per_atom": 194, "magnetic_order": "none"}, "notes_on_the_results": {"notes": ["Every transition is moved up by 0.98 eV, which makes the least direct gap 5.18 eV, as in HSE06. That is also its band gap, to within 0.02 eV.", "The transition across r²SCAN+rVV10's least direct gap, at Γ, is weak: its Kane energy 2|p|²/m is 0.02 eV, as a mean over polarisations (0.00 along a, 0.07 along b and 0.00 along c). That is summed over the 2 transitions within about 0.03 eV of the lowest. The first transition at that point whose mean Kane energy is 1 eV or more lies 0.27 eV higher. But absorption is strong just above that gap, so the transition across the least direct gap doesn't describe the edge.", "The polarisations' onsets lie close together: their spread, from where one reaches 1 per μm to where all do, is 0.02 eV.", "Up to 12 eV, the mean ε₂, smoothed by 0.1 eV, has peaks of 7.5 at 5.9 eV and 0.90 at 7.1 eV.", "The remaining notes are on the crystal's structure and ground state.", "Its volume ends 5% smaller than in the measured structure from which it began. The calculation leaves out thermal and zero-point expansion."]}, "run_times": {"this_property": ["HSE06 single point with band energies (64 atoms, 12 k-points, bands at 7 k-points): 32 s on 16 vCPUs (AMD EPYC).", "r²SCAN+rVV10 single point with independent-particle optics (64 atoms, 36 k-points, 18-point k-mesh for the optics, 270 bands, k·p interpolation between the k-points): 78 s on 16 vCPUs (Intel Xeon).", "r²SCAN+rVV10 single point with independent-particle optics (64 atoms, 36 k-points, 1 k-point for the optics, 95 empty bands): 22 s on 16 vCPUs (AMD EPYC).", "Together these used 35 vCPU-minutes."]}}